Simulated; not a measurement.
{"formula": "CaGa2Cl8", "space_group": "C2/m", "property": "band gap under pressure", "method": {"name": "r²SCAN+rVV10, from cells of slightly less and more volume with the shape and atoms relaxed, at 0 K", "program": "dft", "known_error": "In our tests of r²SCAN on nine mostly stiff crystals without moments, the gap's dE/d ln V was on average 1.0 eV from the measured one and its dE/dP 7 meV per GPa, though a soft crystal's error per GPa can be many times that."}, "notes": ["The remaining notes are on the crystal's structure and ground state.", "The gap of a halide in r²SCAN+rVV10 is typically 25 to 35% too narrow, by our tests."], "caution": "The crystal's structure or ground state is in some doubt; see the notes after the results.", "values": {"gap_slope_with_pressure_meV_per_GPa": null, "gap_slope_with_log_volume_eV": null, "least_direct_gap_slope_with_log_volume_eV": null, "hydrostatic_bulk_modulus_GPa": null}, "structure": {"cell": {"a": 12.706, "b": 7.704, "c": 6.299, "beta": 98.7}, "sites": [["Ca", "2a", 0, 0, 0], ["Ga", "4i", 0.1939, 0, 0.6504], ["Cl", "4i", 0.1796, 0, 0.2967], ["Cl", "4i", 0.3601, 0, 0.7723], ["Cl", "8j", 0.1039, 0.2212, 0.7554]], "relaxed_in": "r²SCAN+rVV10", "starting_structure": "a calculated one from the Open Quantum Materials Database"}, "ground_state": {"method": "r²SCAN+rVV10", "program": "dft", "energy_above_hull_meV_per_atom": 20, "band_gap_eV": 4.7, "magnetic_order": "none"}, "notes_on_the_results": {"notes": ["Under pressure the cell's shape doesn't follow smoothly, so the numbers that follow may be far off, and don't count as results. With 2% less and more volume (steps of 0.02 in ln V), and the shape and atoms relaxed, the pressure changes by +0.20 and −0.17 GPa, which is a bulk modulus of 9.3 GPa. Each 1% of volume changes a by 0.06%, b by 0.91% and c by 0.01%, and the angles too. The r²SCAN+rVV10 gap changes by −51 meV when squeezed and by +45 meV when stretched, so dE/d ln V is 2.38 eV and dE/dP is −255.3 meV per GPa. The gap stays direct, so the least direct gap has nearly the same slope.", "The remaining notes are on the crystal's structure and ground state.", "The crystal lies 20 meV per atom above another structure of this formula, one built by analogy with a form of EuAl₂Cl₈, in space group P2/c."]}, "run_times": {"this_property": ["r²SCAN+rVV10 relaxation in a fixed cell, 9 runs (11 atoms, 126 k-points): from 7 s (1 step) to 21 s (4 steps) on 16 vCPUs, summing to 2.1 min.", "r²SCAN+rVV10 single point with band energies, 3 runs (11 atoms, 30 k-points, bands at 51 k-points): 4 to 7 s each on 16 vCPUs, summing to 17 s.", "Together these used 38 vCPU-minutes."]}}